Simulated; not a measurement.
{"formula": "PtF4", "space_group": "Fdd2", "property": "phonon spectrum", "method": {"name": "harmonic phonons by finite displacements in r²SCAN", "program": "The DFT code for the forces and phonopy 4.13 for the dynamical matrices, with our own scripts for the force constants, their interpolation and the sums", "known_error": "In our tests of r²SCAN on insulators without moments, the highest optical frequency at Γ, without any longitudinal shift, was typically 1.3% from the measured one (91 crystals) and the entropy at 298 K 1.2% (62), with nine in ten within about 6 and 4%, but one soft polar mode was 30% too low. Those tests had phonopy's usual interpolation, and not this one, which hasn't been tested against measurement. It's least sure for the softest sound waves, which it can make too stiff or too soft, and so for the displacements, above all in layers, chains or molecules."}, "notes": ["The force constants are from frozen waves at 5 distinct wavevectors, on a superlattice that is at least 10 Å across.", "The LO–TO splitting is from Born charges and ε∞ found by perturbation theory with r²SCAN.", "The optical frequencies at Γ are without the shift of the longitudinal modes.", "The sums over the modes are given whether or not the crystal survives to each temperature, and leave out anharmonicity and thermal expansion.", "An instability between the calculated wavevectors could be missed, as could a weak one to a uniform strain.", "The Debye temperature is that of a Debye spectrum with the same mean frequency, and can lie far from the usual one, which rests on the sound waves.", "Wavevectors q are in the reciprocal axes of the conventional cell.", "The values leave out spin–orbit coupling.", "The remaining notes are on the crystal's structure and ground state.", "In our tests on compounds of Rh, Ir, Pd, Pt or Au with oxygen or a halogen, the gap in r²SCAN was typically 30 to 50% narrower than HSE06's, which may itself be too wide.", "With spin–orbit coupling a gap in r²SCAN is usually too narrow, so it needn't be nearer the real one than the gap without."], "structure": {"cell": {"a": 9.289, "b": 9.564, "c": 5.739}, "sites": [["Pt", "8a", 0, 0, 0], ["F", "16b", 0.1181, 0.0858, 0.7768], ["F", "16b", 0.1199, 0.0878, 0.2601]], "relaxed_in": "r²SCAN", "starting_structure": "a measured one from the Crystallography Open Database"}, "values": {"has_imaginary_modes": false, "highest_frequency_cm-1": 688, "optical_frequencies_at_gamma_cm-1": [80, 122, 130, 137, 142, 144, 173, 201, 208, 228, 232, 253, 257, 261, 271, 377, 388, 416, 446, 545, 547, 565, 565, 653, 665, 666, 670], "highest_longitudinal_frequency_at_gamma_cm-1": 688, "frequencies_at_zone_boundary_cm-1": {"q = (1/2, 1/2, 1/2)": [39, 44, 91, 101, 110, 123, 127, 145, 167, 178, 207, 213, 217, 221, 238, 250, 262, 274, 381, 400, 415, 436, 546, 555, 562, 568, 658, 665, 665, 676], "q = (1, 0, 0)": [42, 42, 88, 88, 115, 115, 127, 127, 179, 179, 182, 182, 236, 236, 253, 253, 264, 264, 394, 394, 425, 425, 552, 552, 568, 568, 661, 661, 673, 673], "q = (0, 1, 0)": [50, 50, 97, 97, 111, 111, 147, 147, 186, 186, 203, 203, 226, 226, 244, 244, 254, 254, 398, 398, 418, 418, 554, 554, 569, 569, 661, 661, 670, 670], "q = (0, 0, 1)": [70, 70, 96, 96, 115, 115, 137, 137, 174, 174, 204, 204, 221, 221, 233, 233, 274, 274, 386, 386, 432, 432, 544, 544, 566, 566, 664, 664, 669, 669]}, "dispersion_cm-1": {"(ζ, 0, 0)": {"ζ = 0": [0, 0, 0, 80, 122, 130, 137, 143, 144, 173, 201, 207, 228, 232, 254, 257, 261, 272, 379, 388, 416, 446, 547, 565, 565, 587, 653, 665, 670, 680], "ζ = 1/2*": [27, 36, 60, 91, 107, 116, 135, 149, 155, 178, 185, 213, 213, 242, 253, 255, 262, 267, 384, 397, 413, 440, 548, 561, 564, 580, 655, 667, 668, 678], "ζ = 1": [42, 42, 88, 88, 115, 115, 127, 127, 179, 179, 182, 182, 236, 236, 253, 253, 264, 264, 394, 394, 425, 425, 552, 552, 568, 568, 661, 661, 673, 673]}, "(0, ζ, 0)": {"ζ = 0": [0, 0, 0, 80, 123, 130, 137, 142, 145, 173, 201, 207, 228, 232, 253, 259, 261, 271, 377, 390, 416, 446, 545, 565, 565, 592, 653, 666, 670, 675], "ζ = 1/2*": [32, 38, 62, 96, 115, 127, 134, 148, 167, 187, 196, 198, 224, 236, 249, 255, 256, 262, 388, 393, 413, 437, 548, 562, 564, 584, 655, 666, 667, 674], "ζ = 1": [50, 50, 97, 97, 111, 111, 147, 147, 186, 186, 203, 203, 226, 226, 244, 244, 254, 254, 398, 398, 418, 418, 554, 554, 569, 569, 661, 661, 670, 670]}, "(0, 0, ζ)": {"ζ = 0": [0, 0, 0, 80, 122, 130, 137, 142, 144, 177, 201, 208, 228, 232, 253, 257, 261, 271, 377, 388, 416, 450, 545, 547, 565, 570, 653, 665, 666, 688], "ζ = 1/2*": [45, 50, 57, 107, 122, 124, 128, 158, 163, 175, 190, 208, 213, 233, 238, 251, 266, 276, 379, 387, 422, 442, 544, 546, 566, 567, 658, 664, 664, 679], "ζ = 1": [70, 70, 96, 96, 115, 115, 137, 137, 174, 174, 204, 204, 221, 221, 233, 233, 274, 274, 386, 386, 432, 432, 544, 544, 566, 566, 664, 664, 669, 669]}}, "density_of_states": {"bin_width_cm-1": 40, "percent_of_modes": [2, 6, 10, 10, 10, 12, 12, 0, 0, 7, 6, 1, 0, 6, 7, 0, 13, 0]}, "mean_frequency_cm-1": 318, "mean_frequency_by_element_cm-1": {"Pt": 189, "F": 350}, "debye_temperature_of_the_mean_frequency_K": 610, "widest_gap_cm-1": 101, "branch_groups": [{"branches": 18, "range_cm-1": [0, 276], "kinetic_energy_percent": {"F": 72, "Pt": 28}}, {"branches": 2, "range_cm-1": [377, 400], "kinetic_energy_percent": {"F": 92}}, {"branches": 2, "range_cm-1": [412, 450], "kinetic_energy_percent": {"F": 93}}, {"branches": 4, "range_cm-1": [544, 592], "kinetic_energy_percent": {"F": 93}}, {"branches": 4, "range_cm-1": [653, 688], "kinetic_energy_percent": {"F": 90}}], "zero_point_energy_meV_per_atom": 59.1, "vibrational_free_energy_meV_per_atom": {"50 K": 59, "100 K": 56, "200 K": 44, "298 K": 24, "600 K": -76, "1000 K": -265}, "vibrational_entropy_J_per_K_mol_atoms": {"50 K": 2.4, "100 K": 7.2, "200 K": 16.3, "298 K": 23.5, "600 K": 38.9, "1000 K": 51.1}, "isochoric_heat_capacity_J_per_K_mol_atoms": {"50 K": 4.3, "100 K": 9.8, "200 K": 16.4, "298 K": 19.9, "600 K": 23.4, "1000 K": 24.3}, "isochoric_specific_heat_at_298_K_J_per_g_K": 0.366, "mean_on_site_force_constant_N_per_m": {"Pt": 767, "F": 181}, "rms_displacement_along_one_axis_at_298_K_Å": {"Pt": 0.085, "F": 0.123}, "rms_displacement_along_one_axis_at_0_K_Å": {"Pt": 0.03, "F": 0.063}, "rms_displacement_by_axis_at_298_K_Å": {"Pt": {"a": 0.08, "b": 0.079, "c": 0.096}, "F": {"a": 0.125, "b": 0.123, "c": 0.12}}}, "ground_state": {"method": "r²SCAN", "program": "dft", "energy_above_hull_meV_per_atom": 0, "magnetic_order": "none"}, "notes_on_the_results": {"notes": ["For the interpolation, each force constant, apart from the dipoles' part, which is summed by Ewald's method, is shared among its pair's periodic images, with weights that fall as the seventh power of their distance, and the shares are then adjusted to meet Born and Huang's conditions of rotational invariance and zero stress. That leaves the modes at the superlattice's own wavevectors as they were calculated.", "The zone's boundary is listed only where a wave doubles the cell. The softest mode there has 66% of its kinetic energy on Pt and 34% on F. F moves furthest.", "The dispersion's lines are in the reciprocal axes of the conventional cell, and run from Γ up to the wave that doubles the primitive cell. A point with * is interpolated, which is least sure for the lowest branches, and can make a real mode imaginary, or an imaginary one real. At ζ = 0 the longitudinal modes have their shift for that direction."]}, "run_times": {"this_property": ["r²SCAN single point, 17 runs (10 atoms, 6×6×6 k-mesh): 19 to 30 s each on 4 vCPUs (AMD EPYC), summing to 7.4 min.", "r²SCAN single point, 55 runs (20 atoms, 108 k-points): 12 to 20 s each on 16 vCPUs (AMD EPYC), summing to 14 min.", "r²SCAN DFPT permittivity and Born charges with their ground state (10 atoms, 5×5×5 k-mesh, further k-points of its own for the field's response): 13 s on 16 vCPUs (AMD EPYC).", "phonopy, phonon spectrum and thermal properties from given force constants (10 atoms): 4 s on 4 vCPUs (AMD EPYC).", "phonopy, phonon spectrum and thermal properties from given force constants (10 atoms): 28 s on 1 vCPU (Intel Xeon).", "phonopy, phonon density of states from given force constants (10 atoms): 12 s on 1 vCPU (Intel Xeon).", "phonopy, phonon dispersion from given force constants (10 atoms): 1 s on 1 vCPU (Intel Xeon).", "Together these used 4.2 vCPU-hours."]}}